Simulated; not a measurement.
{"formula": "Fe2InO4", "space_group": "C2/m", "property": "orbital make-up of the electronic states", "method": {"name": "r²SCAN+U (U = 2.5 eV on Fe), with Löwdin's projections of the states", "program": "our DFT code", "known_error": "In our tests on eleven compounds of Cr to Ni, VASP's U, which acts on other orbitals than our DFT code's, gave the d states 1 to 9 points more of the valence edge, in one made the lowest empty state another band's, and moved the d states' centre up by up to 0.4 eV and the anion's p down by up to 0.6 in the five where those were compared, while another choice of orbitals often changes a share by 10 to 60% of itself."}, "notes": ["Our DFT code projects the states on free atoms' orbitals, made orthogonal by Löwdin's method, and our own script averages over energy, so counts and shares are approximate.", "A shell's centre is the mean energy of the middle 80% of its filled states, over all its element's atoms, and its marks are the means around their 10% and 90% points. Its count includes its share of the bonds, so a formally empty shell has one too.", "What a shell has below the lowest energy that is counted, as in the 2s bands of N, O and F, is left out, so its count can be short.", "Energies are from the Fermi level, and states are counted down to −12 eV, or −17 for In 5s. A shell may have gaps between its marks, so its centre is a mean and needn't be a level. Weight in a distant band can pull a mark far out, and the centre too.", "The U lowers the filled states of the shell that it acts on and raises the empty ones, so these figures depend on its size.", "Densities of states are of both spins, and are converged to about 5%, except beside narrow peaks and in dips. Those at the Fermi level are averaged over about 0.1 eV, so beside a steep edge they take in its tail.", "The rest of the states lies in shells that aren't named, such as most elements' outer s, or in no orbital, as between the atoms. Most metals' empty p shells aren't projected on, so their neighbours' counts and shares take in part of that weight.", "These states are calculated without spin–orbit coupling, which would split In 5p.", "The remaining notes are on the crystal's structure and ground state.", "r²SCAN+U can choose the wrong magnetic order, or give one to a crystal that really has none.", "With a U, an order of the d orbitals can distort a crystal far more than it really does."], "caution": "The crystal's structure or ground state is in some doubt; see the notes after the results.", "structure": {"cell": {"a": 5.824, "b": 3.383, "c": 8.745, "beta": 101.99}, "sites": [["Fe", "4i", 0.2153, 0, 0.6455], ["In", "2a", 0, 0, 0], ["O", "4i", 0.1306, 0, 0.3872], ["O", "4i", 0.2961, 0, 0.8783]], "relaxed_in": "r²SCAN+U (U = 2.5 eV on Fe)", "starting_structure": "a calculated one from the Materials Project"}, "values": {"filled_shells": {"Fe 3d": {"electrons_per_atom": 5.9, "centre_eV": -6.13, "lower_mark_eV": -8.2, "upper_mark_eV": -2.1}, "In 5s": {"electrons_per_atom": 0.6, "centre_eV": -7.34, "lower_mark_eV": -8.4, "upper_mark_eV": -5.6}, "In 5p": {"electrons_per_atom": 0.7, "centre_eV": -5.7, "lower_mark_eV": -7.6, "upper_mark_eV": -4.1}, "O 2p": {"electrons_per_atom": 5.1, "centre_eV": -5.16, "lower_mark_eV": -7.8, "upper_mark_eV": -3.0}}, "states_at_the_fermi_level_per_eV_per_atom": 0.13, "mean_states_per_eV_per_atom_in_ranges_from_the_fermi_level": {"−1.5 to 0 eV": 0.095, "−0.3 to 0 eV": 0.14, "0 to 0.3 eV": 0.13, "0 to 1.5 eV": 0.24}, "shares_at_the_fermi_level_percent": {"Fe 3d": 78, "O 2p": 15, "In 5s": 1, "the rest": 6}, "states_at_the_fermi_level_per_eV_per_atom_of_its_element": {"Fe 3d": 0.35, "In 5s": 0.01, "In 5p": 0.001, "O 2p": 0.033}}, "ground_state": {"method": "r²SCAN+U", "program": "our DFT code", "energy_above_hull_meV_per_atom": 49, "magnetic_order": "antiferromagnetic"}, "notes_on_the_results": {"notes": ["Within 1.5 eV of the Fermi level the density of states, per eV and atom and averaged over about 0.1 eV, is highest (0.82) at the upper end of that range. Unaveraged, it is under 0.002, as in a gap or a very light band, from about −2.07 to −0.67 eV.", "The remaining notes are on the crystal's structure and ground state.", "The crystal's relaxation began in space group R-3m with 7 atoms in the primitive cell, and didn't keep that symmetry.", "The lowest calculated mixture of competing phases rests on the fitted energy of Fe, with which that metal's compounds are usually off by 0.1 eV for each of its atoms, and seldom by over 0.3. Alloys and other metal-rich compounds of Fe are left out in r²SCAN+U, and one of them might lower the mixture.", "The electrons with a U may settle in several states, and this is the lowest that a search found in this cell.", "The crystal comes out as a metal with its U, which suits insulators: a U favours moments, and an order of charges or orbitals that would open a gap can be missed."]}, "run_times": {"this_property": ["Our DFT code, r²SCAN+U single point with density of states (14 atoms, 726 k-points, 4,800-point k-mesh for the density of states, spin-polarised): 3.9 min on 16 vCPUs (AMD EPYC)."]}}